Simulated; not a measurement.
{"formula": "Rb2CuCl4", "space_group": "Cmce", "property": "relaxed structure and ground state", "method": {"name": "PBE0", "program": "dft", "in_general": "The crystal is relaxed with density functional theory in a plane-wave PAW code, using PBE0, a hybrid functional with a quarter of exact exchange, with spin. DFT starts from a learned potential's guess (PET-MAD or PET-OMat) where that lies near the starting structure, and from the starting structure too where the guess goes far. A few collinear magnetic orders are tried wherever a moment survives, and the relaxation keeps the starting symmetry unless such an order lowers it. All this is at 0 K, for perfectly ordered crystals, without zero-point energy, spin–orbit coupling, a Hubbard U or long-range dispersion forces. Here r²SCAN relaxes each crystal first and searches its magnetic orders. PBE0 then relaxes it again on a coarser k-mesh, and its energy is corrected to the usual mesh by the change that r²SCAN shows between the two. In HSE06, where we tested it, that leaves an error of about 2 meV per atom in an insulator, and up to 20 in a metal. Where both functionals give a crystal no moments and a gap of over 0.15 eV, and r²SCAN shows that the coarser mesh displaces its structure, that is corrected in the same way."}, "values": {"volume_Å3_per_atom": 29.83, "density_g_per_cm3": 2.99, "formation_energy_eV_per_atom": -1.531, "band_gap_eV": 3.51, "least_direct_gap_eV": 3.98, "magnetic_order": "ferromagnetic", "net_spin_moment_μB_per_formula_unit": 1.0, "largest_atomic_spin_moment_μB": 0.66}, "structure": {"cell": {"a": 15.616, "b": 7.314, "c": 7.314}, "sites": [["Rb", "8d", 0.3621, 0, 0], ["Cu", "4a", 0, 0, 0], ["Cl", "8d", 0.1502, 0, 0], ["Cl", "8f", 0, 0.2196, 0.2196]], "relaxed_in": "PBE0", "starting_structure": "a measured one from the Crystallography Open Database", "before_relaxation": {"space_group": "Cmce", "cell": {"a": 15.534, "b": 7.197, "c": 7.187}, "sites": [["Rb", "8d", 0.3584, 0, 0], ["Cu", "4a", 0, 0, 0], ["Cl", "8d", 0.1496, 0, 0], ["Cl", "8f", 0, 0.234, 0.232]]}}, "measured": ["Measured at an unlisted temperature: a = 15.534 Å, b = 7.197 Å and c = 7.187 Å (Witteveen et al., Materials Research Bulletin 9, 345, 1974; COD 1528214). The relaxed volume is 4.0% larger. In the measured cell, the relaxed fractional coordinates put every atom within 0.14 Å of its measured place."], "notes_on_the_results": {"notes": ["Relaxed Rb₂CuCl₄: space group Cmce, 14 atoms in the primitive cell, 29.83 Å³ per atom, 2.99 g/cm³", "Neighbours: Rb has 9 Cl (1 at 3.31, 4 at 3.38 and 4 at 3.66 Å). Cu has 6 Cl (2 at 2.27, 2 at 2.35 and 2 at 2.90 Å) [CuCl₆ octahedron, uneven bonds]. Cl1 has 1 Cu at 2.35 Å and 5 Rb (1 at 3.31 and 4 at 3.66 Å). Cl2 has 2 Cu at 2.27 and 2.90 Å (180° apart) and 4 Rb at 3.38 Å.", "Formation energy: −1.531 eV per atom, from bcc Rb (space group Im-3m), fcc Cu (space group Fm-3m) and Cl₂ molecules.", "Magnetism: undecided, since PBE0 can't rank its best parallel and opposed orders. The results here are for the one that is ferromagnetic, with a net moment of 1.00 μB per formula unit (μ₀M = 0.056 T). The pairs that Cl bridges at over 140° are Cu–Cl–Cu at 5.17 Å (180°). The moments within atomic spheres, whose radii are about 0.4 of each atom's shortest bond and so grow with it, are Cu 0.66, Cl1 0.07, Cl2 0.07 μB. r²SCAN searched the magnetic orders from nine collinear starts, and its best with opposed spins was then relaxed in PBE0 too. In PBE0 that lies within 0.1 meV per Cu of parallel spins, which is too little to rank them. r²SCAN favours opposed spins, so an order that wasn't run in PBE0 may lie lower than either. So that difference isn't given as the energy between orders. In r²SCAN itself, the best order with opposed spins lies 0.2 meV per Cu below parallel spins.", "r²SCAN had relaxed the crystal to 28.59 Å³ per atom.", "Band gap (PBE0): 3.51 eV, from the top of the valence bands at the zone-boundary point k = (1, 0, 0) in the majority spin to the bottom of the conduction bands at a point near k = (0, 0.51, 0) in the other. The least direct gap within one spin is 3.98 eV, at the zone-boundary point k = (1, 0, 0). On this structure r²SCAN's gap is 0.99 eV, and its least direct gap within one spin is 1.55 eV. Here k is in the reciprocal axes of the conventional cell."]}, "run_times": {"this_calculation": ["r²SCAN single point, 8 runs: from 6 s (14 atoms, 36 k-points, light settings) to 18 s (14 atoms, 48 k-points, spin-polarised, light settings) on 4 vCPUs (AMD EPYC), summing to 1.8 min.", "r²SCAN single point, 11 runs (spin-polarised): from 8 s (28 atoms, 18 k-points, light settings) to 15 s (14 atoms, 192 k-points) on 16 vCPUs (AMD EPYC), summing to 2.0 min.", "r²SCAN relaxation (14 atoms, 75 k-points, spin-polarised, 8 steps): 25 s on 16 vCPUs (Intel Xeon).", "PBE0 single point (14 atoms, 24 k-points, spin-polarised): 36 s on 16 vCPUs (AMD EPYC).", "PBE0 single point (28 atoms, 12 k-points, spin-polarised): 38 s on 32 vCPUs (AMD EPYC).", "PBEsol+U single point, 4 runs (spin-polarised): from 6 s (14 atoms, 6 k-points) to 14 s (28 atoms, 4 k-points) on 4 vCPUs, summing to 36 s.", "PBEsol+U search for the lowest filling of the orbitals, 2 runs (spin-polarised, light settings): 10 s (28 atoms, 4 k-points) and 41 s (14 atoms, 6 k-points) on 4 vCPUs.", "PBE0 single point (14 atoms, 24 k-points, spin-polarised): 2.5 min on 16 vCPUs (AMD EPYC).", "PBE0 single point (28 atoms, 12 k-points, spin-polarised): 3.8 min on 32 vCPUs (AMD EPYC).", "PBE0 relaxation (28 atoms, 12 k-points, spin-polarised, 5 steps): 95 s on 32 vCPUs (AMD EPYC).", "PBE0 relaxation (14 atoms, 24 k-points, spin-polarised, 5 steps): 1.9 min on 16 vCPUs (AMD EPYC).", "r²SCAN single point with band energies, 3 runs (14 atoms, 90 k-points, spin-polarised): from 12 s (bands at 35 k-points) to 16 s (bands at 50 k-points) on 16 vCPUs, summing to 43 s.", "PBE0 single point with band energies (14 atoms, 3×3×3 k-mesh, bands at 6 k-points, spin-polarised): 55 s on 16 vCPUs (AMD EPYC).", "Together these used 5.8 vCPU-hours."]}}